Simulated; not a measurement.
{"formula": "Cu6AuZn5", "space_group": "Immm", "property": "Mössbauer parameters", "of": {"nucleus": "197Au"}, "method": {"name": "r²SCAN", "program": "dft", "known_error": "Those of linear gold(I) were 11 to 38% too small, and those of square-planar gold(III) up to 1.9 mm/s off, most of all where the measured one is near zero."}, "notes": ["Spin–orbit coupling is left out, which can move the gradients at and beside Au. In our tests it moved some heavy elements' by next to nothing, and Bi's in Bi₂Se₃ by over half."], "structure": {"cell": {"a": 3.949, "b": 6.564, "c": 11.859}, "sites": [["Cu", "4g", 0, 0.2716, 0], ["Cu", "8l", 0, 0.2382, 0.3296], ["Au", "2b", 0, 0.5, 0.5], ["Zn", "2c", 0.5, 0.5, 0], ["Zn", "4i", 0, 0, 0.1618], ["Zn", "4j", 0.5, 0, 0.3276]], "relaxed_in": "r²SCAN", "starting_structure": "a calculated one from the Alexandria database"}, "values": {"sites": {"Au": {"isomer_shift_mm_per_s": null, "quadrupole_splitting_mm_per_s": 0.44, "Vzz_1e21_V_per_m2": 3.95, "asymmetry": 0.51, "Vzz_axis": "along a"}}}, "ground_state": {"method": "r²SCAN", "program": "dft", "energy_above_hull_meV_per_atom": 13, "magnetic_order": "none"}, "notes_on_the_results": {"notes": ["The parameters are for atoms at rest. Velocities are for the γ ray of 77.3 keV. The splitting has the sign of eQVzz, for the ground level's tabulated quadrupole moment Q of +547 mb (Stone, IAEA, INDC(NDS)-0833, 2021).", "At Au the isomer shift comes out as +2.20 mm/s.", "At Au, a coarser mesh of k-points changes the quadrupole splitting by 0.08 mm/s.", "By Löwdin's projections in the DFT code, Au's d orbitals hold 9.75 electrons, and dxy + dx²−y² − (dxz + dyz)/2 − dz² is 0.00, with z along the axis of Vzz. These counts move charge from anions to cations, so they compare only between sites with like neighbours, and to about 0.03 electron. A positive imbalance makes Vzz more positive, but uneven p orbitals, which aren't counted, often outweigh it.", "The isomer shift is against a source in Pt, from the density at the nucleus by a straight line that is fitted to the measured shifts of 12 sites. It misses those by nearly a fifth of their range, so the shift isn't given as a value."]}, "run_times": {"this_property": ["r²SCAN single point with electric field gradients (12 atoms, 1,296 k-points): 2.3 min on 4 vCPUs (Intel Xeon).", "r²SCAN single point with electric field gradients on a coarser k-mesh as a check (12 atoms, 540 k-points): 31 s on 4 vCPUs (Intel Xeon).", "r²SCAN single point (12 atoms, 540 k-points): 52 s on 4 vCPUs (AMD EPYC).", "Together these used 15 vCPU-minutes."]}}